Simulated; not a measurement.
{"formula": "La4CuGe8", "space_group": "Pmm2", "property": "electric field gradients and quadrupole couplings", "method": {"name": "r²SCAN", "program": "dft", "known_error": "In our tests on 74 crystals, 83 quadrupole couplings of various elements lay typically 10% from the measured ones, and within 25% four times in five, though small ones can be far off."}, "notes": ["The gradients are for atoms at rest. Vzz is the tensor's principal value of largest size. A coupling is the size of eQVzz/h, for the isotope's tabulated quadrupole moment Q (Stone, IAEA, INDC(NDS)-0833, 2021). A site's number counts its element's sites in the structure's order."], "caution": "Some of these results are doubtful; see the notes after them.", "values": {"sites": {"La1": {"Vzz_1e21_V_per_m2": -4.73, "asymmetry": 0.3, "isotope": "139La", "quadrupole_coupling_size_MHz": 23.5, "highest_NQR_line_MHz": 5.0}, "La2": {"Vzz_1e21_V_per_m2": 1.22, "asymmetry": 0.98, "isotope": "139La", "quadrupole_coupling_size_MHz": 6.07, "highest_NQR_line_MHz": 1.17}, "La3": {"Vzz_1e21_V_per_m2": -0.93, "asymmetry": 0.81, "isotope": "139La", "quadrupole_coupling_size_MHz": 4.63, "highest_NQR_line_MHz": 0.923}, "La4": {"Vzz_1e21_V_per_m2": -4.09, "asymmetry": 0.17, "isotope": "139La", "quadrupole_coupling_size_MHz": 20.4, "highest_NQR_line_MHz": 4.35}, "Cu": {"Vzz_1e21_V_per_m2": 1.12, "asymmetry": 0.28, "Vzz_axis": "along b", "isotope": "63Cu", "quadrupole_coupling_size_MHz": 5.94, "highest_NQR_line_MHz": 3.0}, "Ge1": {"Vzz_1e21_V_per_m2": -20.4, "asymmetry": 0.21, "isotope": "73Ge", "quadrupole_coupling_size_MHz": 96.7, "highest_NQR_line_MHz": 16.1}, "Ge2": {"Vzz_1e21_V_per_m2": -7.31, "asymmetry": 0.27, "isotope": "73Ge", "quadrupole_coupling_size_MHz": 34.6, "highest_NQR_line_MHz": 5.74}, "Ge3": {"Vzz_1e21_V_per_m2": -7.85, "asymmetry": 0.01, "isotope": "73Ge", "quadrupole_coupling_size_MHz": 37.2, "highest_NQR_line_MHz": 6.2}, "Ge4": {"Vzz_1e21_V_per_m2": -17.6, "asymmetry": 0.4, "isotope": "73Ge", "quadrupole_coupling_size_MHz": 83.2, "highest_NQR_line_MHz": 13.7}, "Ge5": {"Vzz_1e21_V_per_m2": -10.1, "asymmetry": 0.5, "isotope": "73Ge", "quadrupole_coupling_size_MHz": 47.7, "highest_NQR_line_MHz": 7.79}, "Ge6": {"Vzz_1e21_V_per_m2": -17.1, "asymmetry": 0.75, "isotope": "73Ge", "quadrupole_coupling_size_MHz": 80.9, "highest_NQR_line_MHz": 12.8}, "Ge7": {"Vzz_1e21_V_per_m2": -7.09, "asymmetry": 0.16, "isotope": "73Ge", "quadrupole_coupling_size_MHz": 33.6, "highest_NQR_line_MHz": 5.58}, "Ge8": {"Vzz_1e21_V_per_m2": -20.9, "asymmetry": 0.19, "isotope": "73Ge", "quadrupole_coupling_size_MHz": 99.1, "highest_NQR_line_MHz": 16.5}}}, "structure": {"cell": {"a": 4.049, "b": 4.205, "c": 17.953}, "sites": [["La", "1a", 0, 0, 0], ["La", "1b", 0, 0.5, 0.5018], ["La", "1c", 0.5, 0, 0.2189], ["La", "1d", 0.5, 0.5, 0.7144], ["Cu", "1a", 0, 0, 0.789], ["Ge", "1a", 0, 0, 0.369], ["Ge", "1a", 0, 0, 0.652], ["Ge", "1b", 0, 0.5, 0.1519], ["Ge", "1b", 0, 0.5, 0.8648], ["Ge", "1c", 0.5, 0, 0.5698], ["Ge", "1c", 0.5, 0, 0.8635], ["Ge", "1d", 0.5, 0.5, 0.0688], ["Ge", "1d", 0.5, 0.5, 0.3529]], "relaxed_in": "r²SCAN", "starting_structure": "a guess, made by putting other elements into another crystal's structure, and relaxing or resizing it with learned potentials"}, "ground_state": {"method": "r²SCAN", "program": "dft", "energy_above_hull_meV_per_atom": 78, "magnetic_order": "none"}, "notes_on_the_results": {"notes": ["At Cu, a coarser mesh of k-points changes the gradient by 10%.", "By Löwdin's projections, Cu's d orbitals hold 9.66 electrons, and dxy + dx²−y² − (dxz + dyz)/2 − dz² is +0.02, with z along the axis of Vzz. These counts move charge from anions to cations, so they compare only between sites with like neighbours, and to about 0.03 electron. A positive imbalance makes Vzz more positive, but uneven p orbitals, which aren't counted, often outweigh it.", "At La1, La2, La3, La4, Ge1, Ge2, Ge3, Ge4, Ge5, Ge6, Ge7 and Ge8, a coarser mesh of k-points may change the gradient by up to a quarter, or by 0.04 × 10²¹ V/m² where it is small.", "Where the asymmetry is near 1, Vzz's sign and axis say little."]}, "run_times": {"this_property": ["r²SCAN single point with electric field gradients, 2 runs (13 atoms): 12 s (288 k-points) and 22 s (624 k-points) on 16 vCPUs (AMD EPYC).", "r²SCAN single point (13 atoms, 288 k-points): 68 s on 16 vCPUs (Intel Xeon).", "Together these used 27 vCPU-minutes."]}}